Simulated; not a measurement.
{"formula": "CdGeAs2", "space_group": "I-42d", "property": "effective masses", "method": {"name": "r²SCAN+rVV10 without spin–orbit coupling or phonons, as the bare bands' conductivity masses, averaged over each edge's carriers at 300 K", "program": "The DFT code and BoltzTraP2 26.3.1"}, "notes": ["A carrier's mass is the harmonic mean over directions.", "The distance to the next band is the least at one k-point, among the states within 0.1 eV of the edge.", "A density-of-states mass gives the effective density of states at 300 K, and can lie under the conductivity mass where a band isn't parabolic."], "caution": "Some of these results are doubtful; see the notes after them.", "values": {"electron_mass_mₑ": 0.029, "electron_masses_by_direction_mₑ": {"in the ab plane": 0.036, "along c": 0.021}, "electron_density_of_states_mass_mₑ": 0.025, "effective_density_of_conduction_states_at_300_K_per_cm3": 1e+17, "conduction_bottom_at": "Γ", "distance_to_the_next_conduction_band_eV": 1.16, "hole_mass_mₑ": 0.18, "hole_masses_by_direction_mₑ": {"in the ab plane": 0.35, "along c": 0.089}, "hole_density_of_states_mass_mₑ": 0.24, "effective_density_of_valence_states_at_300_K_per_cm3": 2.9e+18, "valence_top_at": "Γ", "distance_to_the_next_valence_band_eV": 0.15}, "measured": ["Measured: electron mass 0.02 m_e.", "Measured: electron mass 0.035 m_e (chalcopyrite, 300 K).", "Measured: hole mass 0.3 m_e (chalcopyrite, 300 K)."], "structure": {"cell": {"a": 5.956, "c": 11.243}, "sites": [["Cd", "4a", 0, 0, 0], ["Ge", "4b", 0, 0, 0.5], ["As", "8d", 0.2784, 0.25, 0.125]], "relaxed_in": "r²SCAN+rVV10", "starting_structure": "a calculated one from the Materials Project"}, "ground_state": {"method": "r²SCAN+rVV10", "program": "dft", "energy_above_hull_meV_per_atom": 0, "magnetic_order": "none"}, "notes_on_the_results": {"notes": ["The gap of these bands, 0.16 eV, is well under HSE06's with spin–orbit coupling, 0.46, so a light band's mass is probably too light.", "The remaining notes are on the crystal's structure and ground state.", "In r²SCAN+rVV10, a gap as narrow as this crystal's is often half the real one, or less."], "on_the_method": {"known_error": "These bands' gap is far from HSE06's, which our tests don't cover, and a light band's mass can then be off by a factor of two or more."}}, "run_times": {"this_property": ["r²SCAN+rVV10 single point with band energies (8 atoms, 147 k-points, bands at 30 k-points): 25 s on 4 vCPUs (AMD EPYC).", "r²SCAN+rVV10 single point with band energies, 5 runs (8 atoms, 147 k-points): from 15 s (bands at 94 k-points) to 30 s (bands at 258 k-points) on 16 vCPUs, summing to 2.0 min.", "BoltzTraP2, band interpolation and Boltzmann transport (8 atoms, 4 bands, 526 irreducible k-points): 17 s on 4 vCPUs (AMD EPYC).", "Together these used 34 vCPU-minutes."]}}